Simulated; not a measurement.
{"formula": "Mg2PSe", "space_group": "Cmmm", "property": "refractive index and optical absorption", "method": {"name": "r²SCAN by independent particles, moved to HSE06's gap, without excitons, local fields, phonons or spin–orbit coupling", "program": "dft", "known_error": "In our tests on 54 crystals with direct gaps over 1.2 eV, it missed the refractive index measured below the gap by 3% on average, while Abbe numbers were about a quarter too high, and absorption near the edge was often only half the measured."}, "notes": ["Local fields, which are strong in a molecule or a molecular ion, would lower the index most along its bonds, and can halve the birefringence.", "The onsets share the error of HSE06's gap. In our tests on 150 semiconductors to which it gave 1 to 4 eV, HSE06 missed the measured gap by 0.3 eV on average, and was up to about 1 eV too narrow in ionic ones.", "Coordinates of k are in the reciprocal axes of the conventional cell.", "The remaining notes are on the crystal's structure and ground state.", "The gap in r²SCAN is typically 20 to 30% too narrow, by our tests."], "caution": "Some of these results are doubtful; see the notes after them.", "values": {"refractive_index_at_long_wavelengths": 2.57, "electronic_permittivity": 6.62, "refractive_index_at_589_nm": 2.81, "refractive_index_at_589_nm_by_polarisation": {"along a": 2.88, "along b": 2.82, "along c": 2.73}, "birefringence_at_long_wavelengths": 0.145, "birefringence_at_589_nm": 0.147, "abbe_number": null, "onset_of_direct_absorption_at_1_per_μm_eV": 2.17, "onset_above_band_gap_eV": 0.24, "onset_of_direct_absorption_at_10_per_μm_eV": 3.47, "direct_absorption_at_589_nm_per_μm": 0.63, "efficiency_of_an_ideal_solar_cell_0.5_μm_thick_by_direct_absorption_percent": 17.2}, "structure": {"cell": {"a": 7.556, "b": 10.117, "c": 4.446}, "sites": [["Mg", "4e", 0.25, 0.25, 0], ["Mg", "4h", 0.2145, 0, 0.5], ["P", "4g", 0.3553, 0, 0], ["Se", "4j", 0, 0.2025, 0.5]], "relaxed_in": "r²SCAN", "starting_structure": "a calculated one from the Alexandria database"}, "ground_state": {"method": "r²SCAN", "program": "dft", "energy_above_hull_meV_per_atom": 108, "magnetic_order": "none"}, "notes_on_the_results": {"notes": ["Every transition is moved up by 0.29 eV, which makes the least direct gap 1.96 eV, as in HSE06. The band gap in HSE06 is 1.93 eV, and without phonons nothing is absorbed between the two.", "The transition across r²SCAN's least direct gap, at a point near k = (0.41, 0, 0), is weak: its Kane energy 2|p|²/m is 0.53 eV, as a mean over polarisations (0.00 along a, 0.00 along b and 1.6 along c). The first transition at that point whose mean Kane energy is 1 eV or more lies 0.34 eV higher.", "Some polarisation reaches 1 per μm at 2.00 eV, and at 2.54 eV all of them do, a spread of 0.54 eV. By axis, it is first reached at 2.54 eV along a, 2.17 eV along b and 2.00 eV along c.", "Up to 9 eV, the mean ε₂, smoothed by 0.1 eV, has peaks of 13 at 4.9 eV and 13 at 5.8 eV.", "Light of 589 nm lies above the direct gap, so the index there is the real part of a complex one, which we haven't tested and which can change fast with the wavelength. The mean index rises by 0.1299 from 656 to 486 nm, for an Abbe number of 14.0, which doesn't count, since the crystal absorbs at or near those wavelengths.", "Sunlight (AM1.5G) offers 16.3 mA/cm² above the band gap of 1.93 eV, of which a film 500 nm thick on a mirror, with no reflection at its front, absorbs 11.5. With only the radiative loss of a perfect absorber with that gap, a film's efficiency would be 17.2%."]}, "run_times": {"this_property": ["HSE06 single point with band energies (8 atoms, 54 k-points, bands at 7 k-points): 18 s on 16 vCPUs (Intel Xeon).", "r²SCAN single point with independent-particle optics (8 atoms, 120 k-points, 60-point k-mesh for the optics, 74 bands, k·p interpolation between the k-points): 58 s on 4 vCPUs (Intel Xeon).", "r²SCAN single point with independent-particle optics (8 atoms, 120 k-points, 1 k-point for the optics, 14 empty bands): 18 s on 4 vCPUs (Intel Xeon).", "Together these used 9.9 vCPU-minutes."]}}